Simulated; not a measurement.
{"formula": "BiScO3", "space_group": "R3c", "property": "point defect", "of": {"defect": "interstitial Sc"}, "method": {"name": "r²SCAN supercell at one k-point, searched from several starting structures in PBEsol, corrected for its size, and set against HSE06's band edges", "program": "VASP 6.6.1, with our DFT code for the band edges and the permittivity, and pydefect 0.10.1 for the correction"}, "notes": ["Charges from +4 to −1 were calculated, in a supercell of 60 atoms whose images lie 10.0 Å apart. There, at one mean-value k-point, away from Γ, VASP relaxed twelve defect structures with PBEsol, and then, with r²SCAN, the best at each charge that the defect held. A relaxation stops, often at its first step in the second functional, once it is predicted to gain under 4 meV more in the first or 8 meV in the second, and that gain is counted. One that runs out of steps may have up to 50 meV left. The size correction (after Kumagai and Oba) uses a static permittivity of 26 to 40 by axis.", "The band edges are HSE06's, by our DFT code, 4.3 eV apart. Aligned by the mean electrostatic potential, HSE06's valence-band top lies 0.51 eV below r²SCAN's, and its conduction-band bottom 0.20 eV above r²SCAN's, whose gap is 3.58 eV with the supercell's settings. These values leave out spin–orbit coupling, which narrows the ground state's gap by 0.46 eV. Unless it is said below, a deep level stays put while those edges move, so its depth changes by that edge's shift.", "Each charge's spin was chosen at a k-point that splits degenerate levels, and in PBEsol unless another came close there, so a higher one may be the true one. Only its likeliest places were calculated, so a lower one may have been missed. Only the nearest neighbours are listed, so longer bonds may be left out.", "The remaining notes are on the crystal's structure and ground state.", "With spin–orbit coupling a gap in r²SCAN is usually too narrow, so it needn't be nearer the real one than the gap without."], "caution": "Some of these results are doubtful; see the notes after them.", "values": {"stable_charges": null, "transition_levels": null, "formation_energy_with_fermi_level_at_valence_band_top_eV": null, "formation_energy_with_fermi_level_in_mid_gap_eV": null}, "structure": {"cell": {"a": 5.756, "c": 14.423}, "sites": [["Bi", "6a", 0, 0, 0], ["Sc", "6a", 0, 0, 0.2148], ["O", "18b", 0.1013, 0.359, 0.2772]], "relaxed_in": "r²SCAN", "starting_structure": "a calculated one from the Materials Project"}, "ground_state": {"method": "r²SCAN", "program": "our DFT code", "energy_above_hull_meV_per_atom": 27, "magnetic_order": "none"}, "notes_on_the_results": {"notes": ["The defect's levels aren't settled, since at a charge of −1 the whole cell rearranged. Started from the same rearrangement, the perfect supercell gains nothing that matters in PBEsol, so the rearrangement is the defect's own, and reaches too far for this cell.", "The study goes on without counting those runs of the defect, so none of the numbers below is settled. That leaves no calculated state at a charge of −1, though one there may be stable. It may lie far lower, so any formation energy below may be far too high, and any charge beyond those that were calculated is a guess. As the Fermi level rises through the gap, the defect's charge goes from +4 to +3, then +1, then 0. (+4/+3) lies 0.59 eV above the valence-band top and 3.70 eV below the conduction-band bottom. (+3/+1) lies 2.90 eV above the valence-band top and 1.39 eV below the conduction-band bottom. It takes more than one electron at once (negative U), and there the charge +2 lies 0.28 eV higher. (+1/0) lies 3.73 eV above the valence-band top and 0.56 eV below the conduction-band bottom. But one of the defect's orbitals is on the border between those that move with their band edge and those that don't, which leaves its level (+4/+3) unsettled.", "At a charge of +3, it has 5 O at 2.00 to 2.41 Å. At a charge of +4, with one unpaired electron and 83% of the atoms' spin on six O and one Bi, it has 6 O at 2.03 to 2.35 Å. At a charge of +1, it has 4 O at 1.99 to 2.12 Å, and one O atom has moved 1.0 Å away from it. At a charge of 0, with one unpaired electron and 43% of the atoms' spin on one Bi, it has 4 O at 2.00 to 2.12 Å, and one Bi atom has moved 1.0 Å away from it.", "Formation energy, not settled: 4.48 eV with the Fermi level in mid-gap (−2.54 eV at the valence-band top and 7.59 eV at the conduction-band bottom), under the conditions of growth that favour the defect most, with a chemical potential, counted from the element at 0 K, of −6.43 eV for Sc, in equilibrium with elemental Bi, solid Bi₂O₃ from the Materials Project and solid Sc₂O₃ from the Materials Project. Under the conditions that favour it least, it costs 1.56 eV more. Where the energy is below zero, the defect would form until it had moved the Fermi level. These energies put the crystal 27 meV per atom above its competing phases of other formulas, which is within the functional's error, so it is taken as level with them, which narrows the chemical potentials' range or fixes them.", "At a charge of +1 the defect can capture a hole from the valence-band top, which frees 2.62 eV. Its luminescence isn't settled, since its levels aren't, so these numbers are only for information. The atoms then move, by 6.8 amu^½ Å in mass-weighted distance, and give 0.95 eV to phonons, so the emission peaks at 1.68 eV. Of that relaxation, 0.23 eV is the correction for the cell's size, mostly for the ions' polarisation beyond it. The motion and its forces are only those within the cell. By the forces that set off that motion, the phonons' mean energy is 37 meV, and so the Huang–Rhys factor is 26. That makes the band 0.44 eV wide at half its height in the cold, and 0.56 eV at 300 K. The two states' parabolas cross 0.74 eV up, which is the classical barrier to capture without light. Any error in HSE06's gap passes into these energies. This capture is at the level (+2/+1), 2.62 eV above the valence-band top and 1.66 eV below the conduction-band bottom. That isn't among the levels above, since the state at a charge of +2 misses being stable by 0.28 eV where it comes nearest. In that state, with one unpaired electron and 43% of the atoms' spin on one Bi, it has 5 O at 2.01 to 2.38 Å, and one Bi atom has moved 0.9 Å away from it.", "At a charge of +1 and −1 at least one starting structure didn't settle, or rearranged the whole cell, and is left out. Where Sc has a partly filled d or f shell, its levels are less sure, since r²SCAN misplaces such a shell.", "These further numbers aren't settled. A state at a charge of −1 isn't counted, since the whole cell rearranged. If it is counted, then by r²SCAN's own states, at +4, +3, +2, +1, 0 and −1, (+1/−1) lies 1.29 eV below the conduction-band bottom.", "Another form of this crystal is 2 meV per atom lower, so this one may be unstable to a distortion that this supercell can't hold.", "The remaining notes are on the crystal's structure and ground state.", "Without spin–orbit coupling, a wide gap in r²SCAN of an oxide of Bi is typically within about 10% of the measured edge of absorption."], "on_the_method": {"known_error": "This sort of defect wasn't checked systematically, but donors' levels deeper than 0.1 eV were 0.4 eV from measured ones on average, and anion vacancies' 0.6 eV; formation energies were 0.5 eV off for Schottky and Frenkel pairs, nearly all in halides, and a like calculation of neutral oxygen vacancies was 0.8 eV off."}}, "run_times": {"this_property": ["Our DFT code, r²SCAN single point (10 atoms, 4×4×4 k-mesh): 10 s on 4 vCPUs (Intel Xeon).", "Our DFT code, HSE06 single point with band energies (10 atoms, 50 k-points, bands at 4 k-points): 23 s on 16 vCPUs (AMD EPYC).", "Our DFT code, r²SCAN single point with band energies (10 atoms, 5×5×5 k-mesh, bands at 4 k-points): 6 s on 4 vCPUs (AMD EPYC 9R45).", "Our DFT code, r²SCAN DFPT Γ-point phonons, permittivity and Born charges with their ground state (10 atoms, 4×4×4 k-mesh, further k-points of its own for the field's response): 18 s on 16 vCPUs (AMD EPYC).", "pydefect, finite-size charge corrections, 18 runs: 2 to 3 s each on 4 vCPUs, summing to 41 s.", "Its runs, timed or not, include those on the perfect crystal, and any on an element, but not those behind its hull of competing phases."]}}